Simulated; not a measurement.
{"material": "amorphous Hf₀.₇Ga₀.₃O₁.₈₅ on Si₃Ge", "family": "amorphous insulators on silicon, germanium and other cubic channels", "design": {"channel": "Si3Ge", "host": "Hf", "guest": "Ga", "share": 0.3, "nitrogen": 0}, "what": "one periodic stack of amorphous Hf₀.₇Ga₀.₃O₁.₈₅ and Si₃Ge(001), with two interfaces", "formula": "Ga12Hf28Ge24O90Si64", "method": "A stack is periodic, with two abrupt interfaces on Si₃Ge(001), and has no native oxide, interlayer, hydrogen or fixed charge. The insulator has just enough extra anions to take the electrons of the faces' cut bonds. The channel is an unstrained, ordered cell of eight atoms, and not a random alloy. The insulator was melted and quenched between the faces by the learned potential PET-MAD, with every mass set to 25 u, under restraints that keep the channel whole, its back bonds free of anions, the anions apart and the film unpolarised. Then r²SCAN relaxed it for up to about eight steps at one k-point, with the channel's inner planes held, and lined up the two sides by the potentials at their atoms. The insulator's edges are medians over 6 cells of the glass alone, which PET-MAD quenched and r²SCAN relaxed. They are from PBE0 with 1/ε∞ of exact exchange, in one snapshot of PET-MAD's zero-point and 300 K vibrations. The channel's edges are HSE06's at r²SCAN's lattice, with the valence edge raised as spin–orbit coupling raises r²SCAN's. The code is our DFT code, but for the channel's lattice and spin–orbit shift and the glass's ε∞, which are VASP's.", "check_against_measurements": {"summary": "This method failed its check, against internal photoemission from one group on 12 channels and photoemission from seven groups on silicon. Between channels, a change in the insulator's conduction edge over the channel's valence edge was 0.68 eV off (root mean square), where 0.5 was allowed and predicting no change gives 0.70. A change of insulator was 0.69 eV off for electrons, against 0.64, and 0.87 for holes, against 0.92. Without silica, both were about twice as far off as predicting no change. Against internal photoemission, the conduction edges of insulators other than silica lay 0.5 eV too low on silicon, on average, and 0.5 eV too high on germanium. Barriers for holes were 0.7 eV too high on average, and Al₂O₃'s and HfO₂'s on silicon 0.9 to 2.3 eV too high. Nine of the alloy channels weren't compared, SiGe among them. The channel's gap, which the barrier for electrons subtracts, is unchecked, as are the density, the permittivity and the bonds.", "properties": {}}, "caveats": ["The potential feels no long-range field, and it sets where the ions near the interface end up, and so the interface's dipole. Melting eight pairs again in r²SCAN moved their mean barriers by up to 0.7 eV, and the standard errors leave that out.", "A stack has a gap if r²SCAN gives it over 0.3 eV at its one k-point. The others are averaged in, and the mean is unsound if they are the majority.", "By our own rule, a cell is partly crystallised if its cations' strongest Bragg peak is over half a perfect crystal's. Glassy ones have 0.15 to 0.4 of it, and some lie between.", "The hybrid's gaps of these glasses can miss those of real films by about 2 eV either way. Silica's is 9.9 eV against a measured 8.9 (Afanas'ev and Stesmans, 2000)."], "against_photoemission": "This very pair wasn't compared. In the check's HfO₂ on Si, the insulator's conduction edge over the channel's valence edge is 0.65 eV below the median of 3 series of measurements (whose values span 0.1 eV), and the barrier for holes is 1.12 eV above the median of 6 series of measurements (whose values span 0.6 eV). In the check's Hf₀.₇Si₀.₃O₂ on Si, the insulator's conduction edge over the channel's valence edge is 0.37 eV below the median of 2 series of measurements (whose values span 0.5 eV), and the barrier for holes is 1.20 eV above the median of 2 series of measurements (whose values span 0.6 eV). In the check's Hf₀.₉Si₀.₁O₂ on Si, the insulator's conduction edge over the channel's valence edge is 0.25 eV below one group's measured value, and the barrier for holes is 0.63 eV above one group's measured value. This design may miss by another amount.", "this_stack": {"electron_barrier_ev": 1.223, "hole_barrier_ev": 3.829, "r2scan_gap_at_one_k_point_ev": 0.027}, "mean_of_all_stacks": {"electron_barrier_ev": 1.527, "hole_barrier_ev": 3.525, "percent_with_a_gap": 70.0}, "partly_crystallised": false, "strongest_bragg_peak_of_the_cations": 0.268, "mean_atom_of_the_channel_faces": {"bonds_to_insulator_anions": 2.062, "bonds_to_insulator_cations": 0.0, "bonds_along_the_face": 0.0, "share_with_under_four_bonds": 0.062}, "largest_force_left_ev_angstrom": 0.087, "quench_ps": 13.8, "structure_from_learned_potential": {"lattice_angstrom": [[10.99, 0.0, 0.0], [0.0, 10.99, 0.0], [0.0, 0.0, 29.791]], "sites_fractional": [["Si", 0.0239, 0.0358, 0.4585], ["Si", 0.231, 0.2304, 0.4606], ["Si", 0.9708, 0.4855, 0.4636], ["Si", 0.2856, 0.7848, 0.4719], ["Si", 0.4721, 0.0076, 0.4641], ["Si", 0.7781, 0.2699, 0.467], ["Si", 0.5311, 0.5303, 0.4759], ["Si", 0.7494, 0.7219, 0.464], ["Ge", 0.1219, 0.3799, 0.419], ["Si", 0.3687, 0.1286, 0.4123], ["Ge", 0.1296, 0.8727, 0.4211], ["Si", 0.3872, 0.6348, 0.4249], ["Ge", 0.6203, 0.3747, 0.4242], ["Si", 0.8818, 0.14, 0.4141], ["Ge", 0.6288, 0.8825, 0.4241], ["Si", 0.8749, 0.6206, 0.4129], ["Si", 0.0046, 0.2581, 0.3678], ["Ge", 0.2473, 0.9968, 0.3683], ["Si", 0.0027, 0.7512, 0.371], ["Ge", 0.2571, 0.5081, 0.374], ["Si", 0.5012, 0.2534, 0.371], ["Ge", 0.7529, 0.0031, 0.3717], ["Si", 0.505, 0.7546, 0.373], ["Ge", 0.7439, 0.4948, 0.3697], ["Si", 0.1236, 0.1264, 0.3228], ["Si", 0.3764, 0.3736, 0.3228], ["Si", 0.1236, 0.6264, 0.3228], ["Si", 0.3764, 0.8736, 0.3228], ["Si", 0.6236, 0.1264, 0.3228], ["Si", 0.8764, 0.3736, 0.3228], ["Si", 0.6236, 0.6264, 0.3228], ["Si", 0.8764, 0.8736, 0.3228], ["Si", 0.9986, 0.0014, 0.2777], ["Si", 0.2514, 0.2486, 0.2777], ["Si", 0.9986, 0.5014, 0.2777], ["Si", 0.2514, 0.7486, 0.2777], ["Si", 0.4986, 0.0014, 0.2777], ["Si", 0.7514, 0.2486, 0.2777], ["Si", 0.4986, 0.5014, 0.2777], ["Si", 0.7514, 0.7486, 0.2777], ["Ge", 0.1236, 0.3736, 0.2316], ["Si", 0.3764, 0.1264, 0.2316], ["Ge", 0.1236, 0.8736, 0.2316], ["Si", 0.3764, 0.6264, 0.2316], ["Ge", 0.6236, 0.3736, 0.2316], ["Si", 0.8764, 0.1264, 0.2316], ["Ge", 0.6236, 0.8736, 0.2316], ["Si", 0.8764, 0.6264, 0.2316], ["Si", 0.9986, 0.2486, 0.1844], ["Ge", 0.2514, 0.0014, 0.1844], ["Si", 0.9986, 0.7486, 0.1844], ["Ge", 0.2514, 0.5014, 0.1844], ["Si", 0.4986, 0.2486, 0.1844], ["Ge", 0.7514, 0.0014, 0.1844], ["Si", 0.4986, 0.7486, 0.1844], ["Ge", 0.7514, 0.5014, 0.1844], ["Si", 0.1236, 0.1264, 0.1383], ["Si", 0.3764, 0.3736, 0.1383], ["Si", 0.1236, 0.6264, 0.1383], ["Si", 0.3764, 0.8736, 0.1383], ["Si", 0.6236, 0.1264, 0.1383], ["Si", 0.8764, 0.3736, 0.1383], ["Si", 0.6236, 0.6264, 0.1383], ["Si", 0.8764, 0.8736, 0.1383], ["Si", 0.0048, 0.9965, 0.0925], ["Si", 0.2409, 0.2559, 0.096], ["Si", 0.9967, 0.5054, 0.0929], ["Si", 0.2528, 0.7449, 0.0914], ["Si", 0.5027, 0.9991, 0.0931], ["Si", 0.7511, 0.2474, 0.092], ["Si", 0.4997, 0.5089, 0.0906], ["Si", 0.7532, 0.7428, 0.091], ["Ge", 0.1024, 0.3612, 0.049], ["Si", 0.3753, 0.1402, 0.0548], ["Ge", 0.1262, 0.8663, 0.044], ["Si", 0.3798, 0.6366, 0.0401], ["Ge", 0.6359, 0.3869, 0.0462], ["Si", 0.8803, 0.1198, 0.0473], ["Ge", 0.6075, 0.8508, 0.0459], ["Si", 0.8753, 0.6159, 0.0412], ["Si", 0.9803, 0.2343, 0.9892], ["Ge", 0.2829, 0.9946, 0.006], ["Si", 0.9796, 0.7631, 0.9938], ["Ge", 0.2501, 0.4728, 0.0029], ["Si", 0.4759, 0.2824, 0.0096], ["Ge", 0.762, 0.9652, 0.003], ["Si", 0.4417, 0.7888, 0.9781], ["Ge", 0.7711, 0.4714, 0.9834], ["Ga", 0.3266, 0.1935, 0.8464], ["O", 0.6533, 0.5658, 0.6273], ["Hf", 0.0913, 0.5718, 0.901], ["O", 0.4583, 0.2732, 0.8153], ["Ga", 0.0116, 0.168, 0.5979], ["O", 0.2212, 0.6156, 0.7182], ["O", 0.0226, 0.103, 0.7944], ["O", 0.4912, 0.489, 0.5261], ["O", 0.2268, 0.6772, 0.8805], ["O", 0.8422, 0.4701, 0.6838], ["O", 0.1789, 0.8233, 0.6467], ["Hf", 0.738, 0.5723, 0.8577], ["O", 0.3668, 0.9065, 0.5907], ["Hf", 0.2753, 0.7394, 0.588], ["O", 0.1868, 0.1704, 0.7177], ["O", 0.2439, 0.7443, 0.5217], ["O", 0.1143, 0.6261, 0.5855], ["O", 0.5457, 0.6016, 0.8717], ["Hf", 0.5563, 0.8498, 0.583], ["O", 0.4342, 0.9439, 0.9813], ["O", 0.1732, 0.4955, 0.9504], ["Hf", 0.3676, 0.905, 0.7976], ["O", 0.3576, 0.1912, 0.598], ["O", 0.8416, 0.752, 0.5076], ["Hf", 0.0977, 0.9563, 0.8292], ["O", 0.2275, 0.3042, 0.8066], ["Ga", 0.1159, 0.109, 0.9281], ["O", 0.9987, 0.5768, 0.7416], ["O", 0.5386, 0.9545, 0.7725], ["O", 0.8294, 0.9892, 0.8679], ["O", 0.6386, 0.1803, 0.8896], ["O", 0.9259, 0.6927, 0.6415], ["O", 0.5732, 0.8328, 0.6522], ["O", 0.7926, 0.8922, 0.7784], ["O", 0.3096, 0.7629, 0.9557], ["O", 0.9493, 0.1144, 0.9508], ["O", 0.882, 0.2527, 0.6255], ["O", 0.1315, 0.1271, 0.4784], ["O", 0.2771, 0.3989, 0.7282], ["Ga", 0.6237, 0.1227, 0.5418], ["O", 0.9555, 0.0641, 0.6813], ["O", 0.4382, 0.4036, 0.6518], ["O", 0.1265, 0.0495, 0.6169], ["O", 0.2637, 0.9218, 0.8576], ["Hf", 0.8118, 0.1348, 0.9057], ["O", 0.6228, 0.1059, 0.6055], ["O", 0.1473, 0.1472, 0.8684], ["O", 0.5362, 0.1916, 0.9746], ["O", 0.278, 0.4439, 0.5917], ["Hf", 0.7392, 0.7283, 0.6528], ["O", 0.9017, 0.6188, 0.8893], ["O", 0.7066, 0.4019, 0.8549], ["Hf", 0.012, 0.1679, 0.7323], ["O", 0.743, 0.2093, 0.5154], ["O", 0.5608, 0.9506, 0.8713], ["O", 0.3557, 0.631, 0.6363], ["O", 0.2193, 0.9941, 0.9502], ["Hf", 0.9961, 0.8992, 0.6435], ["O", 0.4825, 0.2296, 0.7155], ["O", 0.6815, 0.2697, 0.6681], ["O", 0.9081, 0.2542, 0.8715], ["O", 0.318, 0.0835, 0.7965], ["Hf", 0.3278, 0.2319, 0.7521], ["Ga", 0.9817, 0.5696, 0.678], ["Ga", 0.2955, 0.0408, 0.6176], ["Ga", 0.22, 0.8426, 0.9118], ["O", 0.8702, 0.8544, 0.9729], ["O", 0.016, 0.3492, 0.7695], ["O", 0.3836, 0.1504, 0.8999], ["Hf", 0.8483, 0.4414, 0.7508], ["O", 0.874, 0.3797, 0.48], ["O", 0.729, 0.7719, 0.584], ["Hf", 0.6602, 0.2296, 0.7382], ["O", 0.6448, 0.6282, 0.4838], ["O", 0.305, 0.5531, 0.8065], ["O", 0.4428, 0.7736, 0.8341], ["O", 0.0985, 0.4629, 0.6562], ["O", 0.1872, 0.8644, 0.7784], ["O", 0.8781, 0.3352, 0.9745], ["O", 0.3756, 0.374, 0.9884], ["O", 0.3842, 0.8955, 0.4819], ["Hf", 0.6835, 0.9779, 0.8182], ["Ga", 0.2721, 0.2961, 0.5616], ["O", 0.9425, 0.9947, 0.5011], ["O", 0.4938, 0.1014, 0.5057], ["Hf", 0.5179, 0.9468, 0.7014], ["Ga", 0.3819, 0.6251, 0.8514], ["Hf", 0.1726, 0.4855, 0.7743], ["O", 0.9052, 0.4875, 0.5902], ["O", 0.0141, 0.8252, 0.7135], ["Hf", 0.4925, 0.5156, 0.5935], ["O", 0.4145, 0.0565, 0.6643], ["O", 0.0082, 0.5593, 0.5086], ["Ga", 0.5629, 0.7784, 0.8827], ["O", 0.0379, 0.7242, 0.9444], ["O", 0.982, 0.8312, 0.5775], ["Hf", 0.0486, 0.278, 0.8339], ["O", 0.1225, 0.2327, 0.9709], ["O", 0.0574, 0.9214, 0.8961], ["O", 0.0828, 0.4601, 0.8464], ["O", 0.6764, 0.3969, 0.7604], ["Hf", 0.5064, 0.2329, 0.6424], ["O", 0.6863, 0.1544, 0.8009], ["O", 0.3691, 0.8569, 0.7268], ["O", 0.6596, 0.9536, 0.539], ["Hf", 0.8895, 0.7501, 0.7624], ["Hf", 0.9027, 0.8112, 0.8907], ["Hf", 0.199, 0.791, 0.7138], ["Hf", 0.7631, 0.4017, 0.6248], ["Hf", 0.7831, 0.0982, 0.6494], ["O", 0.1001, 0.2932, 0.5729], ["Hf", 0.9437, 0.6534, 0.5611], ["O", 0.7288, 0.7688, 0.8667], ["O", 0.8098, 0.9041, 0.6531], ["O", 0.5532, 0.766, 0.9443], ["Hf", 0.2816, 0.4896, 0.6673], ["O", 0.8189, 0.5887, 0.7976], ["O", 0.8452, 0.2494, 0.7314], ["Ga", 0.0889, 0.4563, 0.5923], ["O", 0.7072, 0.0285, 0.9518], ["O", 0.2978, 0.2911, 0.5032], ["O", 0.7685, 0.7005, 0.7172], ["O", 0.6657, 0.0572, 0.7022], ["Ga", 0.6094, 0.2788, 0.8394], ["O", 0.4673, 0.7007, 0.5698], ["O", 0.8915, 0.044, 0.5927], ["O", 0.9797, 0.8068, 0.8277], ["Hf", 0.5224, 0.07, 0.9262], ["O", 0.5993, 0.3538, 0.594], ["Hf", 0.8404, 0.9145, 0.545]]}, "structure_after_r2scan": {"lattice_angstrom": [[10.99, 0.0, 0.0], [0.0, 10.99, 0.0], [0.0, 0.0, 29.791]], "sites_fractional": [["Si", 0.0185, 0.0288, 0.4567], ["Si", 0.228, 0.2221, 0.4584], ["Si", 0.9692, 0.478, 0.461], ["Si", 0.2823, 0.7786, 0.4692], ["Si", 0.4706, 0.0001, 0.4618], ["Si", 0.7758, 0.2623, 0.4646], ["Si", 0.5275, 0.5231, 0.4729], ["Si", 0.7472, 0.7135, 0.4622], ["Ge", 0.1221, 0.3755, 0.4178], ["Si", 0.3684, 0.1238, 0.4109], ["Ge", 0.125, 0.8669, 0.4203], ["Si", 0.3847, 0.6299, 0.4236], ["Ge", 0.6174, 0.368, 0.4233], ["Si", 0.8795, 0.1346, 0.4126], ["Ge", 0.6298, 0.8779, 0.4238], ["Si", 0.8744, 0.6159, 0.4114], ["Si", 0.0025, 0.2552, 0.3675], ["Ge", 0.2442, 0.9933, 0.368], ["Si", 0.0001, 0.7479, 0.3699], ["Ge", 0.2559, 0.5058, 0.3728], ["Si", 0.4988, 0.2504, 0.3701], ["Ge", 0.7508, 0.0003, 0.3707], ["Si", 0.5037, 0.7519, 0.3728], ["Ge", 0.7413, 0.4911, 0.3693], ["Si", 0.1236, 0.1264, 0.3228], ["Si", 0.3764, 0.3736, 0.3228], ["Si", 0.1236, 0.6264, 0.3228], ["Si", 0.3764, 0.8736, 0.3228], ["Si", 0.6236, 0.1264, 0.3228], ["Si", 0.8764, 0.3736, 0.3228], ["Si", 0.6236, 0.6264, 0.3228], ["Si", 0.8764, 0.8736, 0.3228], ["Si", 0.9986, 0.0014, 0.2777], ["Si", 0.2514, 0.2486, 0.2777], ["Si", 0.9986, 0.5014, 0.2777], ["Si", 0.2514, 0.7486, 0.2777], ["Si", 0.4986, 0.0014, 0.2777], ["Si", 0.7514, 0.2486, 0.2777], ["Si", 0.4986, 0.5014, 0.2777], ["Si", 0.7514, 0.7486, 0.2777], ["Ge", 0.1236, 0.3736, 0.2316], ["Si", 0.3764, 0.1264, 0.2316], ["Ge", 0.1236, 0.8736, 0.2316], ["Si", 0.3764, 0.6264, 0.2316], ["Ge", 0.6236, 0.3736, 0.2316], ["Si", 0.8764, 0.1264, 0.2316], ["Ge", 0.6236, 0.8736, 0.2316], ["Si", 0.8764, 0.6264, 0.2316], ["Si", 0.9986, 0.2486, 0.1844], ["Ge", 0.2514, 0.0014, 0.1844], ["Si", 0.9986, 0.7486, 0.1844], ["Ge", 0.2514, 0.5014, 0.1844], ["Si", 0.4986, 0.2486, 0.1844], ["Ge", 0.7514, 0.0014, 0.1844], ["Si", 0.4986, 0.7486, 0.1844], ["Ge", 0.7514, 0.5014, 0.1844], ["Si", 0.1236, 0.1264, 0.1383], ["Si", 0.3764, 0.3736, 0.1383], ["Si", 0.1236, 0.6264, 0.1383], ["Si", 0.3764, 0.8736, 0.1383], ["Si", 0.6236, 0.1264, 0.1383], ["Si", 0.8764, 0.3736, 0.1383], ["Si", 0.6236, 0.6264, 0.1383], ["Si", 0.8764, 0.8736, 0.1383], ["Si", 0.003, 0.9977, 0.0916], ["Si", 0.2418, 0.2546, 0.0957], ["Si", 0.9954, 0.5073, 0.0933], ["Si", 0.2511, 0.7458, 0.0907], ["Si", 0.4997, 0.0007, 0.0928], ["Si", 0.7504, 0.2471, 0.0915], ["Si", 0.5022, 0.508, 0.0896], ["Si", 0.7523, 0.7432, 0.0916], ["Ge", 0.1043, 0.3651, 0.0496], ["Si", 0.3736, 0.1396, 0.0525], ["Ge", 0.1217, 0.8648, 0.0421], ["Si", 0.3785, 0.6375, 0.0391], ["Ge", 0.6363, 0.3842, 0.0446], ["Si", 0.8807, 0.1218, 0.0455], ["Ge", 0.6111, 0.8556, 0.0466], ["Si", 0.8697, 0.6143, 0.0423], ["Si", 0.9833, 0.244, 0.9912], ["Ge", 0.2759, 0.9941, 0.0043], ["Si", 0.9727, 0.7555, 0.9942], ["Ge", 0.2553, 0.4707, 0.0019], ["Si", 0.4767, 0.2792, 0.0076], ["Ge", 0.7651, 0.9631, 0.0023], ["Si", 0.4257, 0.7803, 0.9759], ["Ge", 0.772, 0.4746, 0.9831], ["Ga", 0.3215, 0.1816, 0.845], ["O", 0.6541, 0.552, 0.6229], ["Hf", 0.0864, 0.5627, 0.9017], ["O", 0.4503, 0.2624, 0.8134], ["Ga", 0.0062, 0.1501, 0.5971], ["O", 0.2102, 0.6001, 0.7109], ["O", 0.0226, 0.086, 0.7933], ["O", 0.4888, 0.4802, 0.5232], ["O", 0.216, 0.6679, 0.8773], ["O", 0.8369, 0.4535, 0.6815], ["O", 0.1759, 0.8086, 0.6444], ["Hf", 0.7269, 0.5594, 0.8557], ["O", 0.3625, 0.8937, 0.5888], ["Hf", 0.2734, 0.7267, 0.5851], ["O", 0.1787, 0.1605, 0.7151], ["O", 0.2403, 0.7369, 0.5191], ["O", 0.1136, 0.6112, 0.5838], ["O", 0.5331, 0.5913, 0.8673], ["Hf", 0.5538, 0.8424, 0.5814], ["O", 0.4257, 0.9358, 0.9794], ["O", 0.1785, 0.4882, 0.9485], ["Hf", 0.3554, 0.8957, 0.7953], ["O", 0.3516, 0.173, 0.596], ["O", 0.8387, 0.7394, 0.5062], ["Hf", 0.078, 0.9299, 0.8256], ["O", 0.2204, 0.2998, 0.8004], ["Ga", 0.1261, 0.1277, 0.9296], ["O", 0.9905, 0.5633, 0.7392], ["O", 0.53, 0.938, 0.7712], ["O", 0.8291, 0.9736, 0.8642], ["O", 0.642, 0.1668, 0.8877], ["O", 0.9202, 0.6755, 0.639], ["O", 0.5682, 0.8168, 0.651], ["O", 0.7797, 0.8765, 0.7749], ["O", 0.2933, 0.76, 0.9525], ["O", 0.9558, 0.1298, 0.9462], ["O", 0.8759, 0.236, 0.623], ["O", 0.1266, 0.1203, 0.4754], ["O", 0.2742, 0.3875, 0.7229], ["Ga", 0.6223, 0.1122, 0.5396], ["O", 0.9501, 0.0516, 0.6805], ["O", 0.4328, 0.388, 0.6456], ["O", 0.1213, 0.0328, 0.6161], ["O", 0.2471, 0.9187, 0.8539], ["Hf", 0.816, 0.1199, 0.9026], ["O", 0.618, 0.0885, 0.6031], ["O", 0.1543, 0.1682, 0.8705], ["O", 0.5361, 0.1894, 0.9713], ["O", 0.2598, 0.4206, 0.5899], ["Hf", 0.7343, 0.714, 0.6507], ["O", 0.8922, 0.6052, 0.8857], ["O", 0.6947, 0.3913, 0.8478], ["Hf", 0.0057, 0.1553, 0.7324], ["O", 0.7407, 0.199, 0.5123], ["O", 0.5585, 0.9387, 0.8706], ["O", 0.3551, 0.6105, 0.6302], ["O", 0.2105, 0.9948, 0.9475], ["Hf", 0.9918, 0.8843, 0.6422], ["O", 0.475, 0.2179, 0.712], ["O", 0.6757, 0.2543, 0.6653], ["O", 0.8935, 0.2395, 0.8621], ["O", 0.3136, 0.0747, 0.7934], ["Hf", 0.3207, 0.2219, 0.7494], ["Ga", 0.9769, 0.5529, 0.6758], ["Ga", 0.2903, 0.024, 0.6176], ["Ga", 0.2102, 0.8436, 0.9094], ["O", 0.867, 0.8492, 0.9712], ["O", 0.007, 0.3365, 0.7667], ["O", 0.3889, 0.133, 0.8963], ["Hf", 0.8375, 0.4281, 0.7489], ["O", 0.8704, 0.3735, 0.4765], ["O", 0.7231, 0.7645, 0.5826], ["Hf", 0.6509, 0.2165, 0.7363], ["O", 0.642, 0.6197, 0.4803], ["O", 0.294, 0.5536, 0.8003], ["O", 0.4284, 0.7688, 0.834], ["O", 0.0887, 0.4431, 0.653], ["O", 0.1765, 0.8467, 0.7761], ["O", 0.8916, 0.3512, 0.9728], ["O", 0.3791, 0.373, 0.9852], ["O", 0.3798, 0.8899, 0.4786], ["Hf", 0.6764, 0.9628, 0.8173], ["Ga", 0.2625, 0.2742, 0.5598], ["O", 0.9369, 0.9847, 0.499], ["O", 0.4918, 0.0938, 0.5033], ["Hf", 0.5124, 0.929, 0.7007], ["Ga", 0.3676, 0.6173, 0.8485], ["Hf", 0.1677, 0.4727, 0.7696], ["O", 0.9016, 0.4713, 0.5868], ["O", 0.0068, 0.8097, 0.7109], ["Hf", 0.4958, 0.5046, 0.5907], ["O", 0.4104, 0.0393, 0.663], ["O", 0.0098, 0.5469, 0.5068], ["Ga", 0.5513, 0.7665, 0.8812], ["O", 0.0219, 0.7051, 0.9447], ["O", 0.9784, 0.8174, 0.576], ["Hf", 0.0437, 0.2756, 0.8325], ["O", 0.1291, 0.237, 0.9752], ["O", 0.0475, 0.8962, 0.8929], ["O", 0.0773, 0.4511, 0.846], ["O", 0.6652, 0.3864, 0.7536], ["Hf", 0.5017, 0.2172, 0.64], ["O", 0.6734, 0.1387, 0.7982], ["O", 0.3591, 0.8443, 0.7247], ["O", 0.6568, 0.9424, 0.5355], ["Hf", 0.8781, 0.7338, 0.7605], ["Hf", 0.8908, 0.7925, 0.891], ["Hf", 0.1914, 0.7753, 0.7114], ["Hf", 0.7604, 0.3845, 0.6225], ["Hf", 0.7789, 0.0823, 0.6493], ["O", 0.0895, 0.271, 0.5688], ["Hf", 0.9451, 0.6399, 0.5596], ["O", 0.7177, 0.7558, 0.8643], ["O", 0.806, 0.8888, 0.6522], ["O", 0.5376, 0.755, 0.9424], ["Hf", 0.2738, 0.4721, 0.6615], ["O", 0.8062, 0.5756, 0.7948], ["O", 0.8357, 0.2326, 0.7297], ["Ga", 0.0807, 0.4366, 0.5889], ["O", 0.7103, 0.0204, 0.9497], ["O", 0.2927, 0.2816, 0.5016], ["O", 0.758, 0.683, 0.7147], ["O", 0.6564, 0.0433, 0.6997], ["Ga", 0.6009, 0.2611, 0.8387], ["O", 0.4674, 0.6923, 0.5668], ["O", 0.8873, 0.0268, 0.5921], ["O", 0.9638, 0.7848, 0.824], ["Hf", 0.5245, 0.0595, 0.9268], ["O", 0.5987, 0.3383, 0.5905], ["Hf", 0.8369, 0.9019, 0.5431]]}, "definitions": "The barrier for holes is the channel's valence edge less the insulator's, and that for electrons is the insulator's conduction edge less the channel's. By our own rule, the glass's valence edge passes over one filled level for every 20 anions, which in oxides usually puts it 0.2 to 0.7 eV under the highest, and with nitrogen can put it further. Its conduction edge passes over up to as many empty levels that are spread over fewer than ten atoms.", "run_times": ["r²SCAN and HSE06 on the channel's crystal in our DFT code (8 atoms): 120 s on 16 vCPUs (Intel Xeon).", "melt, quench and vibrations of the glass with PET-MAD, 6 runs (114 atoms): 1,248 to 3,515 s each on 4 vCPUs (AMD EPYC, Intel Xeon).", "r²SCAN relaxation of the glass in our DFT code, 6 runs (114 atoms): 141 to 385 s each on 16 vCPUs (AMD EPYC).", "levels of the glass in our DFT code, once with HSE06 and twice with dielectric-dependent PBE0, 6 runs (114 atoms): 635 to 1,113 s each on 16 vCPUs (AMD EPYC, Intel Xeon).", "melt and quench of the insulator on the channel with PET-MAD, 10 runs (218 atoms): 560 to 1,276 s each on 16 vCPUs (AMD EPYC, Intel Xeon).", "r²SCAN relaxation of the stack in our DFT code, 10 runs (218 atoms): 152 to 430 s each on 16 vCPUs (AMD EPYC, Intel Xeon)."]}